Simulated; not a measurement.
{"material": "amorphous Si₀.₈In₀.₂O₁.₁₆N₀.₅ on GaN", "family": "amorphous insulators on GaN and silicon carbide", "design": {"channel": "GaN", "host": "Si", "guest": "In", "share": 0.2, "nitrogen": 0.3}, "what": "one periodic stack of amorphous Si₀.₈In₀.₂O₁.₁₆N₀.₅ and GaN(0001), with two interfaces", "formula": "Ga120In10H18N148O62Si40", "method": "Quenched from the melt with the learned potential PET-MAD, and partly relaxed in r²SCAN with the channel's inner planes held. The barriers use this stack's line-up, HSE06 edges for the channel, and dielectric-dependent PBE0 edges for the vibrating glass. The channel is two mirrored halves, whose backs are capped with hydrogen and face each other across a gap.", "check_against_measurements": {"summary": "Barriers for holes were compared with 18 photoemission values from three groups, mostly of simple oxides on GaN. A change of insulator within one group's values was 0.63 eV off, against 1.03 eV for predicting no change, but among the metal oxides alone it was hardly better than predicting no change. Barriers for electrons failed the same check (1.6 eV off, no better than no change), and oxynitrides, the interface's own dipole and the other properties are unchecked.", "properties": {"barrier for holes": {"bar": "missed, with an error in a change of 0.63 eV, where 0.5 was allowed and predicting no change gives 1.03", "least_change_taken_as_resolved": "0.65 eV"}}, "failed": {"barrier for electrons": "an error in a change of 1.63 eV, against a bar of 0.50 and 1.60 for predicting no change"}}, "known_limit": "Against 12 measured cases on GaN and SiC, ten of this method's conduction edges were within about 0.8 eV, as often high as low. MgO's was about 3 eV too low, and that of an oxide of Al and Ti 1.5 eV too high. So a change in the barrier for electrons between insulators was no better than predicting none.", "caveats": ["By our own rule, a cell is partly crystallised if its cations' strongest Bragg peak is over half a perfect crystal's. Glassy ones have 0.15 to 0.4 of it, and some lie between.", "The hybrid's gaps of these glasses can miss those of real films by about 2 eV either way. Silica's is 9.9 eV against a measured 8.9 (Afanas'ev and Stesmans, 2000), and MgO's barriers on GaN are 2.3 eV for holes and 0.1 for electrons, against a measured 1.2 and 2.8 (Supardan and colleagues, 2019)."], "against_photoemission": "This very pair wasn't compared. In the check's SiO₂ on GaN, the barrier for holes is within 0.1 eV of the median of 2 series of measurements (whose values span 1.2 eV). Nitrogen moves the valence edge, and this design may miss by another amount.", "quench_ps": 13.8, "partly_crystallised": false, "strongest_bragg_peak_of_the_cations": 0.215, "barriers_ev": {"electrons": 0.942, "holes": 1.162}, "r2scan_gap_at_one_k_point_ev": 0.008, "largest_force_left_ev_angstrom": 0.109, "structure_from_learned_potential": {"lattice_angstrom": [[9.567, 5.524, 0.0], [-9.567, 5.524, 0.0], [0.0, 0.0, 48.882]], "sites_fractional": [["Ga", 0.9901, 0.4964, 0.5716], ["Ga", 0.1699, 0.8202, 0.5762], ["Ga", 0.9989, 0.9999, 0.5728], ["Ga", 0.1692, 0.3552, 0.5747], ["Ga", 0.3274, 0.669, 0.5777], ["Ga", 0.315, 0.1679, 0.5762], ["Ga", 0.5008, 0.5002, 0.5728], ["Ga", 0.6647, 0.8329, 0.5731], ["Ga", 0.5019, 0.0115, 0.5757], ["Ga", 0.6631, 0.3333, 0.5747], ["Ga", 0.8362, 0.6693, 0.5734], ["Ga", 0.8302, 0.1657, 0.5718], ["N", 0.1597, 0.6564, 0.5583], ["N", 0.3281, 0.0015, 0.5631], ["N", 0.1557, 0.1755, 0.5609], ["N", 0.3397, 0.5087, 0.5604], ["N", 0.499, 0.8402, 0.5623], ["N", 0.4939, 0.329, 0.5616], ["N", 0.6685, 0.6696, 0.56], ["N", 0.8301, 0.9973, 0.5605], ["N", 0.665, 0.1704, 0.5597], ["N", 0.8253, 0.4987, 0.5601], ["N", 0.0081, 0.8362, 0.5611], ["N", 0.9955, 0.3325, 0.5601], ["Ga", 0.1667, 0.666, 0.5202], ["Ga", 0.3322, 0.9998, 0.5225], ["Ga", 0.1659, 0.1685, 0.5212], ["Ga", 0.334, 0.5019, 0.5212], ["Ga", 0.4988, 0.834, 0.522], ["Ga", 0.4991, 0.3322, 0.5216], ["Ga", 0.6669, 0.6671, 0.5206], ["Ga", 0.8327, 0.9992, 0.5206], ["Ga", 0.6654, 0.1668, 0.5206], ["Ga", 0.832, 0.4995, 0.5206], ["Ga", 0.0023, 0.8334, 0.5213], ["Ga", 0.0004, 0.3336, 0.5206], ["N", 0.0, 0.5, 0.5078], ["N", 0.1667, 0.8333, 0.5078], ["N", 0.0, 0.0, 0.5078], ["N", 0.1667, 0.3333, 0.5078], ["N", 0.3333, 0.6667, 0.5078], ["N", 0.3333, 0.1667, 0.5078], ["N", 0.5, 0.5, 0.5078], ["N", 0.6667, 0.8333, 0.5078], ["N", 0.5, 0.0, 0.5078], ["N", 0.6667, 0.3333, 0.5078], ["N", 0.8333, 0.6667, 0.5078], ["N", 0.8333, 0.1667, 0.5078], ["Ga", 0.0, 0.5, 0.4677], ["Ga", 0.1667, 0.8333, 0.4677], ["Ga", 0.0, 0.0, 0.4677], ["Ga", 0.1667, 0.3333, 0.4677], ["Ga", 0.3333, 0.6667, 0.4677], ["Ga", 0.3333, 0.1667, 0.4677], ["Ga", 0.5, 0.5, 0.4677], ["Ga", 0.6667, 0.8333, 0.4677], ["Ga", 0.5, 0.0, 0.4677], ["Ga", 0.6667, 0.3333, 0.4677], ["Ga", 0.8333, 0.6667, 0.4677], ["Ga", 0.8333, 0.1667, 0.4677], ["N", 0.1667, 0.6667, 0.4546], ["N", 0.3333, 1.0, 0.4546], ["N", 0.1667, 0.1667, 0.4546], ["N", 0.3333, 0.5, 0.4546], ["N", 0.5, 0.8333, 0.4546], ["N", 0.5, 0.3333, 0.4546], ["N", 0.6667, 0.6667, 0.4546], ["N", 0.8333, 1.0, 0.4546], ["N", 0.6667, 0.1667, 0.4546], ["N", 0.8333, 0.5, 0.4546], ["N", 0.0, 0.8333, 0.4546], ["N", 1.0, 0.3333, 0.4546], ["Ga", 0.1667, 0.6667, 0.4146], ["Ga", 0.3333, 1.0, 0.4146], ["Ga", 0.1667, 0.1667, 0.4146], ["Ga", 0.3333, 0.5, 0.4146], ["Ga", 0.5, 0.8333, 0.4146], ["Ga", 0.5, 0.3333, 0.4146], ["Ga", 0.6667, 0.6667, 0.4146], ["Ga", 0.8333, 1.0, 0.4146], ["Ga", 0.6667, 0.1667, 0.4146], ["Ga", 0.8333, 0.5, 0.4146], ["Ga", 0.0, 0.8333, 0.4146], ["Ga", 1.0, 0.3333, 0.4146], ["N", 0.0, 0.5, 0.4015], ["N", 0.1667, 0.8333, 0.4015], ["N", 0.0, 0.0, 0.4015], ["N", 0.1667, 0.3333, 0.4015], ["N", 0.3333, 0.6667, 0.4015], ["N", 0.3333, 0.1667, 0.4015], ["N", 0.5, 0.5, 0.4015], ["N", 0.6667, 0.8333, 0.4015], ["N", 0.5, 0.0, 0.4015], ["N", 0.6667, 0.3333, 0.4015], ["N", 0.8333, 0.6667, 0.4015], ["N", 0.8333, 0.1667, 0.4015], ["Ga", 0.0, 0.5, 0.3615], ["Ga", 0.1667, 0.8333, 0.3615], ["Ga", 0.0, 0.0, 0.3615], ["Ga", 0.1667, 0.3333, 0.3615], ["Ga", 0.3333, 0.6667, 0.3615], ["Ga", 0.3333, 0.1667, 0.3615], ["Ga", 0.5, 0.5, 0.3615], ["Ga", 0.6667, 0.8333, 0.3615], ["Ga", 0.5, 0.0, 0.3615], ["Ga", 0.6667, 0.3333, 0.3615], ["Ga", 0.8333, 0.6667, 0.3615], ["Ga", 0.8333, 0.1667, 0.3615], ["N", 0.1667, 0.6667, 0.3484], ["N", 0.3333, 1.0, 0.3484], ["N", 0.1667, 0.1667, 0.3484], ["N", 0.3333, 0.5, 0.3484], ["N", 0.5, 0.8333, 0.3484], ["N", 0.5, 0.3333, 0.3484], ["N", 0.6667, 0.6667, 0.3484], ["N", 0.8333, 1.0, 0.3484], ["N", 0.6667, 0.1667, 0.3484], ["N", 0.8333, 0.5, 0.3484], ["N", 0.0, 0.8333, 0.3484], ["N", 1.0, 0.3333, 0.3484], ["H", 0.3333, 1.0, 0.3275], ["H", 0.1667, 0.1667, 0.3275], ["H", 0.3333, 0.5, 0.3275], ["H", 0.5, 0.8333, 0.3275], ["H", 0.6667, 0.6667, 0.3275], ["H", 0.6667, 0.1667, 0.3275], ["H", 0.8333, 0.5, 0.3275], ["H", 0.0, 0.8333, 0.3275], ["H", 1.0, 0.3333, 0.3275], ["Ga", 0.0102, 0.5049, 0.0018], ["Ga", 0.1709, 0.8297, 0.9995], ["Ga", 0.0015, 0.999, 0.0003], ["Ga", 0.1747, 0.3365, 0.0023], ["Ga", 0.3446, 0.671, 0.999], ["Ga", 0.346, 0.1637, 0.0017], ["Ga", 0.5084, 0.5031, 0.0004], ["Ga", 0.6762, 0.8369, 0.9977], ["Ga", 0.5058, 0.9984, 0.0003], ["Ga", 0.6698, 0.3353, 0.9971], ["Ga", 0.8402, 0.6749, 0.9976], ["Ga", 0.8368, 0.1717, 0.0005], ["N", 0.1745, 0.6666, 0.0142], ["N", 0.3358, 0.9948, 0.0138], ["N", 0.1748, 0.1667, 0.0112], ["N", 0.3405, 0.5015, 0.0129], ["N", 0.5104, 0.8348, 0.0133], ["N", 0.5066, 0.3347, 0.0134], ["N", 0.6736, 0.6697, 0.013], ["N", 0.84, 0.0068, 0.013], ["N", 0.6724, 0.1733, 0.0131], ["N", 0.8387, 0.5035, 0.01], ["N", 0.0069, 0.836, 0.013], ["N", 0.0074, 0.3365, 0.0138], ["Ga", 0.1684, 0.6672, 0.0534], ["Ga", 0.3333, 0.9982, 0.0533], ["Ga", 0.1675, 0.1659, 0.053], ["Ga", 0.3351, 0.5015, 0.0531], ["Ga", 0.5018, 0.8334, 0.0527], ["Ga", 0.5016, 0.3341, 0.0532], ["Ga", 0.668, 0.668, 0.0526], ["Ga", 0.8331, 0.0002, 0.0529], ["Ga", 0.6671, 0.1679, 0.0528], ["Ga", 0.8331, 0.5005, 0.052], ["Ga", 0.0009, 0.833, 0.0528], ["Ga", 0.0004, 0.3335, 0.0537], ["N", 0.0, 0.5, 0.0662], ["N", 0.1667, 0.8333, 0.0662], ["N", 0.0, 0.0, 0.0662], ["N", 0.1667, 0.3333, 0.0662], ["N", 0.3333, 0.6667, 0.0662], ["N", 0.3333, 0.1667, 0.0662], ["N", 0.5, 0.5, 0.0662], ["N", 0.6667, 0.8333, 0.0662], ["N", 0.5, 0.0, 0.0662], ["N", 0.6667, 0.3333, 0.0662], ["N", 0.8333, 0.6667, 0.0662], ["N", 0.8333, 0.1667, 0.0662], ["Ga", 0.0, 0.5, 0.1063], ["Ga", 0.1667, 0.8333, 0.1063], ["Ga", 0.0, 0.0, 0.1063], ["Ga", 0.1667, 0.3333, 0.1063], ["Ga", 0.3333, 0.6667, 0.1063], ["Ga", 0.3333, 0.1667, 0.1063], ["Ga", 0.5, 0.5, 0.1063], ["Ga", 0.6667, 0.8333, 0.1063], ["Ga", 0.5, 0.0, 0.1063], ["Ga", 0.6667, 0.3333, 0.1063], ["Ga", 0.8333, 0.6667, 0.1063], ["Ga", 0.8333, 0.1667, 0.1063], ["N", 0.1667, 0.6667, 0.1194], ["N", 0.3333, 1.0, 0.1194], ["N", 0.1667, 0.1667, 0.1194], ["N", 0.3333, 0.5, 0.1194], ["N", 0.5, 0.8333, 0.1194], ["N", 0.5, 0.3333, 0.1194], ["N", 0.6667, 0.6667, 0.1194], ["N", 0.8333, 1.0, 0.1194], ["N", 0.6667, 0.1667, 0.1194], ["N", 0.8333, 0.5, 0.1194], ["N", 0.0, 0.8333, 0.1194], ["N", 1.0, 0.3333, 0.1194], ["Ga", 0.1667, 0.6667, 0.1594], ["Ga", 0.3333, 1.0, 0.1594], ["Ga", 0.1667, 0.1667, 0.1594], ["Ga", 0.3333, 0.5, 0.1594], ["Ga", 0.5, 0.8333, 0.1594], ["Ga", 0.5, 0.3333, 0.1594], ["Ga", 0.6667, 0.6667, 0.1594], ["Ga", 0.8333, 1.0, 0.1594], ["Ga", 0.6667, 0.1667, 0.1594], ["Ga", 0.8333, 0.5, 0.1594], ["Ga", 0.0, 0.8333, 0.1594], ["Ga", 1.0, 0.3333, 0.1594], ["N", 0.0, 0.5, 0.1725], ["N", 0.1667, 0.8333, 0.1725], ["N", 0.0, 0.0, 0.1725], ["N", 0.1667, 0.3333, 0.1725], ["N", 0.3333, 0.6667, 0.1725], ["N", 0.3333, 0.1667, 0.1725], ["N", 0.5, 0.5, 0.1725], ["N", 0.6667, 0.8333, 0.1725], ["N", 0.5, 0.0, 0.1725], ["N", 0.6667, 0.3333, 0.1725], ["N", 0.8333, 0.6667, 0.1725], ["N", 0.8333, 0.1667, 0.1725], ["Ga", 0.0, 0.5, 0.2125], ["Ga", 0.1667, 0.8333, 0.2125], ["Ga", 0.0, 0.0, 0.2125], ["Ga", 0.1667, 0.3333, 0.2125], ["Ga", 0.3333, 0.6667, 0.2125], ["Ga", 0.3333, 0.1667, 0.2125], ["Ga", 0.5, 0.5, 0.2125], ["Ga", 0.6667, 0.8333, 0.2125], ["Ga", 0.5, 0.0, 0.2125], ["Ga", 0.6667, 0.3333, 0.2125], ["Ga", 0.8333, 0.6667, 0.2125], ["Ga", 0.8333, 0.1667, 0.2125], ["N", 0.1667, 0.6667, 0.2256], ["N", 0.3333, 1.0, 0.2256], ["N", 0.1667, 0.1667, 0.2256], ["N", 0.3333, 0.5, 0.2256], ["N", 0.5, 0.8333, 0.2256], ["N", 0.5, 0.3333, 0.2256], ["N", 0.6667, 0.6667, 0.2256], ["N", 0.8333, 1.0, 0.2256], ["N", 0.6667, 0.1667, 0.2256], ["N", 0.8333, 0.5, 0.2256], ["N", 0.0, 0.8333, 0.2256], ["N", 1.0, 0.3333, 0.2256], ["H", 0.3333, 1.0, 0.2465], ["H", 0.1667, 0.1667, 0.2465], ["H", 0.3333, 0.5, 0.2465], ["H", 0.5, 0.8333, 0.2465], ["H", 0.6667, 0.6667, 0.2465], ["H", 0.6667, 0.1667, 0.2465], ["H", 0.8333, 0.5, 0.2465], ["H", 0.0, 0.8333, 0.2465], ["H", 1.0, 0.3333, 0.2465], ["N", 0.5294, 0.0531, 0.6151], ["Si", 0.1794, 0.7046, 0.6761], ["Si", 0.0248, 0.3461, 0.9503], ["Si", 0.2273, 0.7403, 0.8339], ["O", 0.1885, 0.649, 0.7062], ["O", 0.0422, 0.6384, 0.8359], ["N", 0.4868, 0.862, 0.9011], ["O", 0.7363, 0.8733, 0.8067], ["Si", 0.2844, 0.3265, 0.7773], ["Si", 0.6997, 0.1826, 0.625], ["O", 0.9727, 0.5008, 0.611], ["O", 0.1467, 0.3146, 0.9619], ["N", 0.8623, 0.1104, 0.8239], ["O", 0.6354, 0.3459, 0.7175], ["O", 0.4358, 0.4462, 0.869], ["In", 0.6863, 0.692, 0.6809], ["N", 0.2102, 0.6399, 0.8048], ["O", 0.6982, 0.4994, 0.6715], ["N", 0.3442, 0.6794, 0.9609], ["O", 0.5948, 0.4797, 0.8225], ["O", 0.962, 0.8393, 0.71], ["N", 0.634, 0.3213, 0.9566], ["O", 0.3257, 0.8436, 0.6708], ["N", 0.4535, 0.2283, 0.674], ["Si", 0.8627, 0.8203, 0.7358], ["O", 0.4996, 0.4667, 0.7028], ["Si", 0.1984, 0.6738, 0.9505], ["O", 0.0091, 0.97, 0.8103], ["O", 0.9918, 0.9973, 0.9614], ["In", 0.1897, 0.163, 0.9457], ["N", 0.3184, 0.9088, 0.827], ["O", 0.3629, 0.1516, 0.9627], ["Si", 0.2863, 0.1325, 0.6875], ["O", 0.0652, 0.9209, 0.8751], ["Si", 0.5406, 0.3408, 0.8026], ["O", 0.2892, 0.0614, 0.7164], ["In", 0.5301, 0.8455, 0.9427], ["N", 0.563, 0.1538, 0.9146], ["O", 0.9726, 0.3879, 0.8107], ["O", 0.6856, 0.5249, 0.9198], ["N", 0.7061, 0.8556, 0.9596], ["O", 0.722, 0.6182, 0.8696], ["O", 0.4661, 0.7446, 0.7089], ["N", 0.3477, 0.4962, 0.7813], ["O", 0.2464, 0.2582, 0.6934], ["N", 0.8606, 0.6886, 0.6111], ["Si", 0.5404, 0.6586, 0.6245], ["Si", 0.3187, 0.1267, 0.747], ["N", 0.8712, 0.8268, 0.6593], ["O", 0.1484, 0.5806, 0.6537], ["O", 0.8537, 0.7185, 0.9612], ["Si", 0.8472, 0.85, 0.9479], ["O", 0.8862, 0.1618, 0.7158], ["N", 0.0459, 0.3313, 0.8612], ["N", 0.1137, 0.2078, 0.7793], ["O", 0.2825, 0.4854, 0.7196], ["In", 0.4591, 0.2184, 0.6313], ["Si", 0.0482, 0.2615, 0.8914], ["Si", 0.0284, 0.5543, 0.8063], ["N", 0.9475, 0.5907, 0.7824], ["O", 0.4293, 0.3333, 0.9203], ["O", 0.5232, 0.6437, 0.6566], ["N", 0.5516, 0.2141, 0.8215], ["Si", 0.3528, 0.3184, 0.8907], ["Si", 0.5853, 0.4838, 0.8552], ["O", 0.967, 0.9729, 0.6109], ["Si", 0.5669, 0.4229, 0.9412], ["Si", 0.6419, 0.252, 0.8518], ["In", 0.4026, 0.8644, 0.6333], ["Si", 0.2181, 0.0122, 0.8893], ["In", 0.1057, 0.1368, 0.6403], ["O", 0.1898, 0.4815, 0.6048], ["O", 0.5619, 0.0821, 0.861], ["O", 0.1511, 0.7781, 0.9632], ["In", 0.8701, 0.1275, 0.673], ["O", 0.871, 0.2417, 0.9637], ["N", 0.9881, 0.3298, 0.9164], ["N", 0.6722, 0.3221, 0.6144], ["O", 0.4732, 0.15, 0.7553], ["N", 0.5185, 0.015, 0.9628], ["In", 0.7758, 0.2899, 0.9249], ["O", 0.2096, 0.3123, 0.902], ["O", 0.9698, 0.0934, 0.8925], ["O", 0.4408, 0.7122, 0.612], ["N", 0.3164, 0.9371, 0.8886], ["N", 0.6281, 0.3694, 0.8709], ["N", 0.648, 0.4054, 0.7736], ["In", 0.8062, 0.5134, 0.6335], ["Si", 0.3379, 0.3779, 0.716], ["Si", 0.7754, 0.1279, 0.7396], ["N", 0.1541, 0.0136, 0.6683], ["O", 0.5168, 0.4937, 0.9631], ["O", 0.1992, 0.0216, 0.7681], ["Si", 0.8017, 0.5577, 0.7705], ["O", 0.1944, 0.6753, 0.9166], ["O", 0.6827, 0.9245, 0.6791], ["Si", 0.1368, 0.579, 0.6205], ["O", 0.6247, 0.9969, 0.7288], ["O", 0.7904, 0.0693, 0.7692], ["N", 0.2245, 0.7487, 0.6077], ["O", 0.5827, 0.0007, 0.8058], ["Si", 0.3106, 0.7789, 0.8931], ["O", 0.7434, 0.2036, 0.6568], ["O", 0.3788, 0.2794, 0.7965], ["O", 0.045, 0.7274, 0.6736], ["O", 0.8436, 0.8958, 0.8572], ["O", 0.1801, 0.0247, 0.9201], ["O", 0.7954, 0.6625, 0.7487], ["N", 0.3328, 0.2906, 0.745], ["Si", 0.7341, 0.0182, 0.7995], ["Si", 0.8539, 0.8228, 0.6249], ["Si", 0.0164, 0.8594, 0.6779], ["N", 0.2798, 0.1906, 0.6129], ["Si", 0.3137, 0.644, 0.722], ["O", 0.0612, 0.506, 0.9607], ["Si", 0.6203, 0.8792, 0.7092], ["O", 0.8173, 0.1647, 0.6087], ["O", 0.8599, 0.8501, 0.9139], ["O", 0.6965, 0.8036, 0.6146], ["Si", 0.4931, 0.0165, 0.8929], ["Si", 0.572, 0.3761, 0.6902], ["O", 0.7183, 0.8066, 0.7211], ["N", 0.2533, 0.6814, 0.8646], ["Si", 0.8753, 0.9588, 0.8267], ["O", 0.751, 0.2554, 0.7488], ["In", 0.0541, 0.5212, 0.8755], ["Si", 0.6233, 0.2851, 0.748], ["Si", 0.4763, 0.0321, 0.8235], ["Si", 0.0675, 0.0394, 0.7796], ["Si", 0.5046, 0.1426, 0.9488], ["Si", 0.7451, 0.5133, 0.8905], ["O", 0.8039, 0.2975, 0.8501], ["O", 0.5266, 0.522, 0.6101], ["O", 0.9389, 0.9374, 0.7582], ["O", 0.3085, 0.1709, 0.8759], ["Si", 0.9274, 0.2748, 0.8355], ["O", 0.3126, 0.6907, 0.7534], ["Si", 0.2954, 0.6054, 0.7813], ["Si", 0.9316, 0.9332, 0.8857], ["O", 0.8825, 0.5035, 0.8969]]}, "structure_after_r2scan": {"lattice_angstrom": [[9.567, 5.524, 0.0], [-9.567, 5.524, 0.0], [0.0, 0.0, 48.882]], "sites_fractional": [["Ga", 0.9868, 0.4929, 0.5718], ["Ga", 0.1678, 0.8179, 0.5767], ["Ga", 0.9948, 0.9949, 0.5728], ["Ga", 0.1643, 0.3517, 0.5738], ["Ga", 0.3242, 0.6593, 0.5765], ["Ga", 0.3157, 0.1631, 0.5752], ["Ga", 0.499, 0.4965, 0.5723], ["Ga", 0.6607, 0.8288, 0.5727], ["Ga", 0.4986, 0.0053, 0.5758], ["Ga", 0.6604, 0.3285, 0.575], ["Ga", 0.8333, 0.6655, 0.5738], ["Ga", 0.8279, 0.162, 0.5722], ["N", 0.1591, 0.6541, 0.5589], ["N", 0.3267, 0.997, 0.5628], ["N", 0.1539, 0.1721, 0.5617], ["N", 0.3366, 0.5024, 0.5599], ["N", 0.4955, 0.835, 0.5621], ["N", 0.4925, 0.3257, 0.5616], ["N", 0.6662, 0.6665, 0.5601], ["N", 0.8274, 0.994, 0.5607], ["N", 0.6626, 0.166, 0.5602], ["N", 0.8223, 0.4954, 0.5603], ["N", 0.0053, 0.8324, 0.5615], ["N", 0.9913, 0.3292, 0.56], ["Ga", 0.1665, 0.6659, 0.5204], ["Ga", 0.3322, 0.999, 0.5222], ["Ga", 0.1654, 0.1681, 0.5213], ["Ga", 0.3338, 0.5012, 0.5207], ["Ga", 0.4986, 0.8337, 0.5217], ["Ga", 0.4993, 0.3319, 0.5214], ["Ga", 0.6669, 0.6668, 0.5205], ["Ga", 0.8324, 0.999, 0.5205], ["Ga", 0.6653, 0.1665, 0.5208], ["Ga", 0.8315, 0.4992, 0.5206], ["Ga", 0.0019, 0.8328, 0.5214], ["Ga", 0.9996, 0.3332, 0.5204], ["N", 0.0, 0.5, 0.5078], ["N", 0.1667, 0.8333, 0.5078], ["N", 0.0, 0.0, 0.5078], ["N", 0.1667, 0.3333, 0.5078], ["N", 0.3333, 0.6667, 0.5078], ["N", 0.3333, 0.1667, 0.5078], ["N", 0.5, 0.5, 0.5078], ["N", 0.6667, 0.8333, 0.5078], ["N", 0.5, 0.0, 0.5078], ["N", 0.6667, 0.3333, 0.5078], ["N", 0.8333, 0.6667, 0.5078], ["N", 0.8333, 0.1667, 0.5078], ["Ga", 0.0, 0.5, 0.4677], ["Ga", 0.1667, 0.8333, 0.4677], ["Ga", 0.0, 0.0, 0.4677], ["Ga", 0.1667, 0.3333, 0.4677], ["Ga", 0.3333, 0.6667, 0.4677], ["Ga", 0.3333, 0.1667, 0.4677], ["Ga", 0.5, 0.5, 0.4677], ["Ga", 0.6667, 0.8333, 0.4677], ["Ga", 0.5, 0.0, 0.4677], ["Ga", 0.6667, 0.3333, 0.4677], ["Ga", 0.8333, 0.6667, 0.4677], ["Ga", 0.8333, 0.1667, 0.4677], ["N", 0.1667, 0.6667, 0.4546], ["N", 0.3333, 1.0, 0.4546], ["N", 0.1667, 0.1667, 0.4546], ["N", 0.3333, 0.5, 0.4546], ["N", 0.5, 0.8333, 0.4546], ["N", 0.5, 0.3333, 0.4546], ["N", 0.6667, 0.6667, 0.4546], ["N", 0.8333, 1.0, 0.4546], ["N", 0.6667, 0.1667, 0.4546], ["N", 0.8333, 0.5, 0.4546], ["N", 0.0, 0.8333, 0.4546], ["N", 1.0, 0.3333, 0.4546], ["Ga", 0.1667, 0.6667, 0.4146], ["Ga", 0.3333, 1.0, 0.4146], ["Ga", 0.1667, 0.1667, 0.4146], ["Ga", 0.3333, 0.5, 0.4146], ["Ga", 0.5, 0.8333, 0.4146], ["Ga", 0.5, 0.3333, 0.4146], ["Ga", 0.6667, 0.6667, 0.4146], ["Ga", 0.8333, 1.0, 0.4146], ["Ga", 0.6667, 0.1667, 0.4146], ["Ga", 0.8333, 0.5, 0.4146], ["Ga", 0.0, 0.8333, 0.4146], ["Ga", 1.0, 0.3333, 0.4146], ["N", 0.0, 0.5, 0.4015], ["N", 0.1667, 0.8333, 0.4015], ["N", 0.0, 0.0, 0.4015], ["N", 0.1667, 0.3333, 0.4015], ["N", 0.3333, 0.6667, 0.4015], ["N", 0.3333, 0.1667, 0.4015], ["N", 0.5, 0.5, 0.4015], ["N", 0.6667, 0.8333, 0.4015], ["N", 0.5, 0.0, 0.4015], ["N", 0.6667, 0.3333, 0.4015], ["N", 0.8333, 0.6667, 0.4015], ["N", 0.8333, 0.1667, 0.4015], ["Ga", 0.0, 0.5, 0.3615], ["Ga", 0.1667, 0.8333, 0.3615], ["Ga", 0.0, 0.0, 0.3615], ["Ga", 0.1667, 0.3333, 0.3615], ["Ga", 0.3333, 0.6667, 0.3615], ["Ga", 0.3333, 0.1667, 0.3615], ["Ga", 0.5, 0.5, 0.3615], ["Ga", 0.6667, 0.8333, 0.3615], ["Ga", 0.5, 0.0, 0.3615], ["Ga", 0.6667, 0.3333, 0.3615], ["Ga", 0.8333, 0.6667, 0.3615], ["Ga", 0.8333, 0.1667, 0.3615], ["N", 0.1667, 0.6667, 0.3484], ["N", 0.3333, 1.0, 0.3484], ["N", 0.1667, 0.1667, 0.3484], ["N", 0.3333, 0.5, 0.3484], ["N", 0.5, 0.8333, 0.3484], ["N", 0.5, 0.3333, 0.3484], ["N", 0.6667, 0.6667, 0.3484], ["N", 0.8333, 1.0, 0.3484], ["N", 0.6667, 0.1667, 0.3484], ["N", 0.8333, 0.5, 0.3484], ["N", 0.0, 0.8333, 0.3484], ["N", 1.0, 0.3333, 0.3484], ["H", 0.3333, 1.0, 0.3275], ["H", 0.1667, 0.1667, 0.3275], ["H", 0.3333, 0.5, 0.3275], ["H", 0.5, 0.8333, 0.3275], ["H", 0.6667, 0.6667, 0.3275], ["H", 0.6667, 0.1667, 0.3275], ["H", 0.8333, 0.5, 0.3275], ["H", 0.0, 0.8333, 0.3275], ["H", 1.0, 0.3333, 0.3275], ["Ga", 0.0089, 0.5058, 0.0021], ["Ga", 0.1697, 0.8305, 0.9999], ["Ga", 0.0004, 0.9999, 0.0005], ["Ga", 0.1728, 0.3375, 0.0024], ["Ga", 0.3433, 0.6717, 0.9994], ["Ga", 0.3443, 0.1645, 0.0018], ["Ga", 0.5071, 0.5036, 0.0009], ["Ga", 0.6748, 0.8377, 0.9981], ["Ga", 0.5039, 0.9989, 0.0006], ["Ga", 0.6682, 0.3359, 0.9974], ["Ga", 0.8392, 0.6761, 0.9982], ["Ga", 0.8353, 0.1725, 0.0006], ["N", 0.1734, 0.6674, 0.0145], ["N", 0.3343, 0.9959, 0.014], ["N", 0.1737, 0.1679, 0.0114], ["N", 0.3391, 0.5019, 0.0131], ["N", 0.5094, 0.8357, 0.0135], ["N", 0.5055, 0.335, 0.0136], ["N", 0.6724, 0.6703, 0.0133], ["N", 0.8393, 0.008, 0.0132], ["N", 0.6712, 0.1741, 0.0132], ["N", 0.8375, 0.5042, 0.0103], ["N", 0.0062, 0.8372, 0.0133], ["N", 0.0061, 0.3373, 0.014], ["Ga", 0.1683, 0.6674, 0.0536], ["Ga", 0.3331, 0.9984, 0.0534], ["Ga", 0.1673, 0.1661, 0.053], ["Ga", 0.3348, 0.5015, 0.0532], ["Ga", 0.5017, 0.8336, 0.0529], ["Ga", 0.5015, 0.334, 0.0532], ["Ga", 0.6678, 0.6681, 0.0528], ["Ga", 0.833, 0.0005, 0.0529], ["Ga", 0.667, 0.168, 0.0529], ["Ga", 0.8328, 0.5006, 0.0521], ["Ga", 0.0008, 0.8333, 0.0529], ["Ga", 0.0001, 0.3335, 0.0538], ["N", 0.0, 0.5, 0.0662], ["N", 0.1667, 0.8333, 0.0662], ["N", 0.0, 0.0, 0.0662], ["N", 0.1667, 0.3333, 0.0662], ["N", 0.3333, 0.6667, 0.0662], ["N", 0.3333, 0.1667, 0.0662], ["N", 0.5, 0.5, 0.0662], ["N", 0.6667, 0.8333, 0.0662], ["N", 0.5, 0.0, 0.0662], ["N", 0.6667, 0.3333, 0.0662], ["N", 0.8333, 0.6667, 0.0662], ["N", 0.8333, 0.1667, 0.0662], ["Ga", 0.0, 0.5, 0.1063], ["Ga", 0.1667, 0.8333, 0.1063], ["Ga", 0.0, 0.0, 0.1063], ["Ga", 0.1667, 0.3333, 0.1063], ["Ga", 0.3333, 0.6667, 0.1063], ["Ga", 0.3333, 0.1667, 0.1063], ["Ga", 0.5, 0.5, 0.1063], ["Ga", 0.6667, 0.8333, 0.1063], ["Ga", 0.5, 0.0, 0.1063], ["Ga", 0.6667, 0.3333, 0.1063], ["Ga", 0.8333, 0.6667, 0.1063], ["Ga", 0.8333, 0.1667, 0.1063], ["N", 0.1667, 0.6667, 0.1194], ["N", 0.3333, 1.0, 0.1194], ["N", 0.1667, 0.1667, 0.1194], ["N", 0.3333, 0.5, 0.1194], ["N", 0.5, 0.8333, 0.1194], ["N", 0.5, 0.3333, 0.1194], ["N", 0.6667, 0.6667, 0.1194], ["N", 0.8333, 1.0, 0.1194], ["N", 0.6667, 0.1667, 0.1194], ["N", 0.8333, 0.5, 0.1194], ["N", 0.0, 0.8333, 0.1194], ["N", 1.0, 0.3333, 0.1194], ["Ga", 0.1667, 0.6667, 0.1594], ["Ga", 0.3333, 1.0, 0.1594], ["Ga", 0.1667, 0.1667, 0.1594], ["Ga", 0.3333, 0.5, 0.1594], ["Ga", 0.5, 0.8333, 0.1594], ["Ga", 0.5, 0.3333, 0.1594], ["Ga", 0.6667, 0.6667, 0.1594], ["Ga", 0.8333, 1.0, 0.1594], ["Ga", 0.6667, 0.1667, 0.1594], ["Ga", 0.8333, 0.5, 0.1594], ["Ga", 0.0, 0.8333, 0.1594], ["Ga", 1.0, 0.3333, 0.1594], ["N", 0.0, 0.5, 0.1725], ["N", 0.1667, 0.8333, 0.1725], ["N", 0.0, 0.0, 0.1725], ["N", 0.1667, 0.3333, 0.1725], ["N", 0.3333, 0.6667, 0.1725], ["N", 0.3333, 0.1667, 0.1725], ["N", 0.5, 0.5, 0.1725], ["N", 0.6667, 0.8333, 0.1725], ["N", 0.5, 0.0, 0.1725], ["N", 0.6667, 0.3333, 0.1725], ["N", 0.8333, 0.6667, 0.1725], ["N", 0.8333, 0.1667, 0.1725], ["Ga", 0.0, 0.5, 0.2125], ["Ga", 0.1667, 0.8333, 0.2125], ["Ga", 0.0, 0.0, 0.2125], ["Ga", 0.1667, 0.3333, 0.2125], ["Ga", 0.3333, 0.6667, 0.2125], ["Ga", 0.3333, 0.1667, 0.2125], ["Ga", 0.5, 0.5, 0.2125], ["Ga", 0.6667, 0.8333, 0.2125], ["Ga", 0.5, 0.0, 0.2125], ["Ga", 0.6667, 0.3333, 0.2125], ["Ga", 0.8333, 0.6667, 0.2125], ["Ga", 0.8333, 0.1667, 0.2125], ["N", 0.1667, 0.6667, 0.2256], ["N", 0.3333, 1.0, 0.2256], ["N", 0.1667, 0.1667, 0.2256], ["N", 0.3333, 0.5, 0.2256], ["N", 0.5, 0.8333, 0.2256], ["N", 0.5, 0.3333, 0.2256], ["N", 0.6667, 0.6667, 0.2256], ["N", 0.8333, 1.0, 0.2256], ["N", 0.6667, 0.1667, 0.2256], ["N", 0.8333, 0.5, 0.2256], ["N", 0.0, 0.8333, 0.2256], ["N", 1.0, 0.3333, 0.2256], ["H", 0.3333, 1.0, 0.2465], ["H", 0.1667, 0.1667, 0.2465], ["H", 0.3333, 0.5, 0.2465], ["H", 0.5, 0.8333, 0.2465], ["H", 0.6667, 0.6667, 0.2465], ["H", 0.6667, 0.1667, 0.2465], ["H", 0.8333, 0.5, 0.2465], ["H", 0.0, 0.8333, 0.2465], ["H", 1.0, 0.3333, 0.2465], ["N", 0.5251, 0.0418, 0.6158], ["Si", 0.1616, 0.6914, 0.676], ["Si", 0.02, 0.3478, 0.9507], ["Si", 0.212, 0.7373, 0.8357], ["O", 0.1635, 0.6307, 0.7061], ["O", 0.0267, 0.6345, 0.8389], ["N", 0.479, 0.8611, 0.9018], ["O", 0.7156, 0.8649, 0.81], ["Si", 0.2622, 0.3125, 0.7791], ["Si", 0.6949, 0.1725, 0.6252], ["O", 0.961, 0.4931, 0.611], ["O", 0.1411, 0.315, 0.9624], ["N", 0.8475, 0.1058, 0.8251], ["O", 0.6106, 0.3326, 0.719], ["O", 0.4267, 0.4483, 0.8701], ["In", 0.6657, 0.6828, 0.6806], ["N", 0.1901, 0.6387, 0.8062], ["O", 0.6768, 0.4883, 0.6729], ["N", 0.3414, 0.6805, 0.9614], ["O", 0.5774, 0.4741, 0.8231], ["O", 0.9422, 0.8264, 0.7107], ["N", 0.6303, 0.3229, 0.9568], ["O", 0.3092, 0.8307, 0.6717], ["N", 0.4333, 0.2165, 0.6751], ["Si", 0.8409, 0.8029, 0.7363], ["O", 0.4716, 0.4494, 0.7043], ["Si", 0.1951, 0.6742, 0.9511], ["O", 0.9889, 0.9593, 0.8119], ["O", 0.9887, 0.9982, 0.9619], ["In", 0.1875, 0.1672, 0.9454], ["N", 0.3002, 0.9069, 0.8296], ["O", 0.3599, 0.1524, 0.9629], ["Si", 0.2678, 0.1185, 0.6888], ["O", 0.0582, 0.9243, 0.8753], ["Si", 0.5203, 0.332, 0.804], ["O", 0.2685, 0.0468, 0.7178], ["In", 0.5264, 0.8462, 0.943], ["N", 0.5592, 0.1537, 0.9151], ["O", 0.9566, 0.3858, 0.8125], ["O", 0.6765, 0.5269, 0.9202], ["N", 0.7029, 0.8568, 0.9601], ["O", 0.7127, 0.6176, 0.8698], ["O", 0.4401, 0.7187, 0.7116], ["N", 0.3104, 0.477, 0.785], ["O", 0.2207, 0.2377, 0.6952], ["N", 0.8468, 0.6796, 0.612], ["Si", 0.524, 0.6488, 0.6242], ["Si", 0.2958, 0.1101, 0.7484], ["N", 0.8537, 0.8189, 0.66], ["O", 0.135, 0.5697, 0.6535], ["O", 0.8503, 0.7191, 0.962], ["Si", 0.8445, 0.8507, 0.9486], ["O", 0.8595, 0.1399, 0.7184], ["N", 0.0352, 0.3269, 0.862], ["N", 0.0905, 0.1898, 0.7795], ["O", 0.2493, 0.4616, 0.7217], ["In", 0.4571, 0.201, 0.6329], ["Si", 0.0403, 0.2604, 0.8923], ["Si", 0.0076, 0.5517, 0.8091], ["N", 0.9214, 0.588, 0.7865], ["O", 0.4216, 0.332, 0.9211], ["O", 0.5023, 0.6293, 0.6562], ["N", 0.5357, 0.2098, 0.8231], ["Si", 0.3454, 0.3188, 0.8914], ["Si", 0.5745, 0.4833, 0.8558], ["O", 0.9539, 0.9637, 0.6113], ["Si", 0.5604, 0.4229, 0.9417], ["Si", 0.6302, 0.2506, 0.8528], ["In", 0.388, 0.8543, 0.6337], ["Si", 0.2106, 0.0118, 0.8898], ["In", 0.11, 0.1146, 0.6379], ["O", 0.1823, 0.4823, 0.6038], ["O", 0.5471, 0.0784, 0.8616], ["O", 0.1493, 0.7793, 0.9638], ["In", 0.837, 0.1021, 0.6764], ["O", 0.8665, 0.2439, 0.9642], ["N", 0.9835, 0.3339, 0.9169], ["N", 0.6663, 0.3123, 0.6154], ["O", 0.4497, 0.1357, 0.7573], ["N", 0.5138, 0.0148, 0.9633], ["In", 0.7712, 0.2967, 0.9251], ["O", 0.2022, 0.3116, 0.903], ["O", 0.9625, 0.0929, 0.8952], ["O", 0.4264, 0.7052, 0.6117], ["N", 0.3077, 0.9352, 0.89], ["N", 0.6168, 0.3689, 0.8718], ["N", 0.6253, 0.3924, 0.7746], ["In", 0.7952, 0.5053, 0.6342], ["Si", 0.3108, 0.3594, 0.7173], ["Si", 0.7464, 0.1073, 0.7418], ["N", 0.1375, 0.9976, 0.6693], ["O", 0.5095, 0.4919, 0.9638], ["O", 0.1764, 0.0047, 0.7695], ["Si", 0.7787, 0.5452, 0.7719], ["O", 0.1884, 0.6727, 0.9174], ["O", 0.6514, 0.9009, 0.6813], ["Si", 0.1254, 0.5757, 0.6202], ["O", 0.5967, 0.9745, 0.7311], ["O", 0.7657, 0.0518, 0.7712], ["N", 0.2042, 0.7484, 0.6101], ["O", 0.5633, 0.9924, 0.8085], ["Si", 0.3029, 0.7769, 0.8938], ["O", 0.73, 0.1886, 0.6576], ["O", 0.3572, 0.2686, 0.7985], ["O", 0.0249, 0.7126, 0.6739], ["O", 0.8315, 0.8972, 0.8596], ["O", 0.1704, 0.0232, 0.9205], ["O", 0.7745, 0.6441, 0.7484], ["N", 0.3063, 0.2737, 0.7469], ["Si", 0.7134, 0.0088, 0.802], ["Si", 0.8385, 0.8132, 0.6253], ["Si", 0.9963, 0.844, 0.6786], ["N", 0.2787, 0.1602, 0.6128], ["Si", 0.2832, 0.6212, 0.7228], ["O", 0.0585, 0.5077, 0.9617], ["Si", 0.5919, 0.8559, 0.7117], ["O", 0.8162, 0.1598, 0.6094], ["O", 0.8558, 0.8473, 0.9149], ["O", 0.6823, 0.7946, 0.6153], ["Si", 0.4847, 0.0148, 0.8939], ["Si", 0.5498, 0.3652, 0.6915], ["O", 0.6963, 0.7905, 0.7226], ["N", 0.2437, 0.678, 0.8656], ["Si", 0.8583, 0.9534, 0.8286], ["O", 0.7235, 0.2362, 0.7502], ["In", 0.0462, 0.5167, 0.8772], ["Si", 0.5988, 0.2707, 0.7493], ["Si", 0.4608, 0.028, 0.8265], ["Si", 0.0428, 0.0187, 0.7807], ["Si", 0.5011, 0.143, 0.9491], ["Si", 0.7358, 0.5137, 0.8909], ["O", 0.7904, 0.2908, 0.8523], ["O", 0.5106, 0.5124, 0.6098], ["O", 0.9145, 0.9166, 0.7596], ["O", 0.3023, 0.1713, 0.8768], ["Si", 0.914, 0.2709, 0.8369], ["O", 0.2774, 0.6676, 0.7541], ["Si", 0.2639, 0.5908, 0.7827], ["Si", 0.9256, 0.9347, 0.8871], ["O", 0.8712, 0.5005, 0.8979]]}, "definitions": "The barrier for holes is the channel's valence edge less the insulator's, and that for electrons is the insulator's conduction edge less the channel's. By our own rule, the glass's valence edge passes over one filled level for every 20 anions, which in oxides usually puts it 0.2 to 0.7 eV under the highest, and with nitrogen can put it further. Its conduction edge passes over up to as many empty levels that are spread over fewer than ten atoms.", "run_times": ["r²SCAN and HSE06 on the channel's crystal (4 atoms): 11 s on 16 vCPUs (Intel Xeon).", "melt, quench and vibrations of the glass with PET-MAD, 6 runs (122 atoms): 2,942 to 3,242 s each on 4 vCPUs (AMD EPYC).", "r²SCAN relaxation of the glass in the DFT code, 5 runs (122 atoms): 268 to 362 s each on 16 vCPUs (Intel Xeon).", "levels of the glass in the DFT code, once with HSE06 and twice with dielectric-dependent PBE0, 5 runs (122 atoms): 294 to 440 s each on 16 vCPUs (Intel Xeon).", "r²SCAN relaxation of the glass in the DFT code, with no result: 646 s on 16 vCPUs (Intel Xeon).", "melt and quench of the insulator on the channel with PET-MAD, 10 runs (308 atoms): 714 to 1,751 s each on 16 vCPUs (AMD EPYC, Intel Xeon).", "r²SCAN relaxation of the stack in the DFT code, 10 runs (398 atoms): 426 to 1,520 s each on 16 vCPUs (Intel Xeon)."]}